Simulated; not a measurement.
{"formula": "Rh5Pt6Zn", "space_group": "Immm", "property": "orbital make-up of the electronic states", "method": {"name": "r²SCAN, with Löwdin's projections of the states", "program": "our DFT code", "known_error": "In our tests on 61 crystals, our DFT code and VASP agreed within 0.05 eV on a centre and 1 point on a share nine times in ten, but another choice of orbitals often changes a share by 10 to 60% of itself, and typically moves a centre by 0.1 eV, or by 0.3 for an early metal's d and 0.7 for a metal's p."}, "notes": ["Our DFT code projects the states on free atoms' orbitals, made orthogonal by Löwdin's method, and our own script averages over energy, so counts and shares are approximate.", "A shell's centre is the mean energy of the middle 80% of its filled states, over all its element's atoms, and its marks are the means around their 10% and 90% points. Its count includes its share of the bonds, so a formally empty shell has one too.", "In our tests against measurement (in arXiv:1505.05245 and arXiv:2007.11150), r²SCAN put the d states of Zn and Cd 1.6 to 3.2 eV too high.", "Energies are from the Fermi level, and states are counted down to −12 eV, or −17 for Zn 3d. A shell may have gaps between its marks, so its centre is a mean and needn't be a level. Weight in a distant band can pull a mark far out, and the centre too.", "Densities of states are of both spins, and are converged to about 5%, except beside narrow peaks and in dips. Those at the Fermi level are averaged over about 0.1 eV, so beside a steep edge they take in its tail.", "The rest of the states lies in shells that aren't named, such as most elements' outer s, or in no orbital, as between the atoms. Most metals' empty p shells aren't projected on, so their neighbours' counts and shares take in part of that weight.", "These states are calculated without spin–orbit coupling, which would split Pt 5d.", "The remaining notes are on the crystal's structure and ground state.", "The magnetic orders were compared without spin–orbit coupling, which is strong on Rh, and can change which is lowest.", "r²SCAN can give a metal moments that are too large, or that the real one lacks, and can choose the wrong order."], "values": {"filled_shells": {"Rh 4d": {"electrons_per_atom": 8.2, "centre_eV": -2.73, "lower_mark_eV": -5.7, "upper_mark_eV": -0.5}, "Pt 5d": {"electrons_per_atom": 8.9, "centre_eV": -3.74, "lower_mark_eV": -6.1, "upper_mark_eV": -1.0}, "Zn 3d": {"electrons_per_atom": 10.0, "centre_eV": -7.23, "lower_mark_eV": -7.5, "upper_mark_eV": -5.8}}, "states_at_the_fermi_level_per_eV_per_atom": 1.22, "mean_states_per_eV_per_atom_in_ranges_from_the_fermi_level": {"−1.5 to 0 eV": 1.22, "−0.3 to 0 eV": 1.3, "0 to 0.3 eV": 1.25, "0 to 1.5 eV": 0.71}, "shares_at_the_fermi_level_percent": {"Rh 4d": 56, "Pt 5d": 39, "the rest": 5}, "states_at_the_fermi_level_per_eV_per_atom_of_its_element": {"Rh 4d": 1.64, "Pt 5d": 0.96, "Zn 3d": 0.017}}, "structure": {"cell": {"a": 3.87, "b": 7.767, "c": 11.579}, "sites": [["Rh", "2a", 0, 0, 0], ["Rh", "4i", 0, 0, 0.3332], ["Rh", "4j", 0.5, 0, 0.1644], ["Pt", "4h", 0, 0.2472, 0.5], ["Pt", "8l", 0, 0.2526, 0.1664], ["Zn", "2d", 0.5, 0, 0.5]], "relaxed_in": "r²SCAN", "starting_structure": "a calculated one from the Alexandria database"}, "ground_state": {"method": "r²SCAN", "program": "our DFT code", "energy_above_hull_meV_per_atom": 24, "magnetic_order": "ferromagnetic"}, "notes_on_the_results": {"notes": ["Within 1.5 eV of the Fermi level the density of states, per eV and atom and averaged over about 0.1 eV, is highest (1.35) at −1.15 eV. Within 1.5 eV of the Fermi level it is lowest (0.28) at the upper end of that range."]}, "run_times": {"this_property": ["Our DFT code, r²SCAN single point with density of states (12 atoms, 10×10×10 k-mesh, 19×19×19 k-mesh for the density of states, spin-polarised): 6.9 min on 16 vCPUs (Intel Xeon)."]}}